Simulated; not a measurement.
{"formula": "LaMg5Zn2", "space_group": "Immm", "property": "orbital make-up of the electronic states", "method": {"name": "r²SCAN, with Löwdin's projections of the states", "program": "our DFT code", "known_error": "In our tests on 61 crystals, our DFT code and VASP agreed within 0.05 eV on a centre and 1 point on a share nine times in ten, but another choice of orbitals often changes a share by 10 to 60% of itself, and typically moves a centre by 0.1 eV, or by 0.3 for an early metal's d and 0.7 for a metal's p."}, "notes": ["Our DFT code projects the states on free atoms' orbitals, made orthogonal by Löwdin's method, and our own script averages over energy, so counts and shares are approximate.", "A shell's centre is the mean energy of the middle 80% of its filled states, over all its element's atoms, and its marks are the means around their 10% and 90% points. Its count includes its share of the bonds, so a formally empty shell has one too.", "In our tests against measurement (in arXiv:1505.05245 and arXiv:2007.11150), r²SCAN put the d states of Zn and Cd 1.6 to 3.2 eV too high.", "Energies are from the Fermi level, and states are counted down to −12 eV, or −17 for La 5d and Zn 3d. A shell may have gaps between its marks, so its centre is a mean and needn't be a level. Weight in a distant band can pull a mark far out, and the centre too.", "Densities of states are of both spins, and are converged to about 5%, except beside narrow peaks and in dips. Those at the Fermi level are averaged over about 0.1 eV, so beside a steep edge they take in its tail.", "The d shell of La is wide enough to take in part of the neighbours' states, so its weight in the filled states and at the Fermi level can be too high.", "The f shell of La is empty in the free atom, so its count is mixed in from other states, and its weight in the filled states and at the Fermi level depends much on the projection."], "caution": "Some of these results are doubtful; see the notes after them.", "values": {"filled_shells": {"La 5d": {"electrons_per_atom": 2.9, "centre_eV": -1.36, "lower_mark_eV": -4.0, "upper_mark_eV": -0.2}, "La 4f": {"electrons_per_atom": 0.1, "centre_eV": -0.96, "lower_mark_eV": -3.2, "upper_mark_eV": -0.1}, "Zn 3d": {"electrons_per_atom": 10.0, "centre_eV": -7.39, "lower_mark_eV": -7.4, "upper_mark_eV": -7.3}}, "states_at_the_fermi_level_per_eV_per_atom": 0.41, "mean_states_per_eV_per_atom_in_ranges_from_the_fermi_level": {"−1.5 to 0 eV": 0.51, "−0.3 to 0 eV": 0.47, "0 to 0.3 eV": 0.39, "0 to 1.5 eV": 0.46}, "shares_at_the_fermi_level_percent": {"La 5d": 35, "La 4f": 3, "the rest": 61}, "states_at_the_fermi_level_per_eV_per_atom_of_its_element": {"La 5d": 1.15, "La 4f": 0.098, "Zn 3d": 0.005}}, "structure": {"cell": {"a": 4.146, "b": 8.293, "c": 10.621}, "sites": [["La", "2a", 0, 0, 0], ["Mg", "2d", 0.5, 0, 0.5], ["Mg", "8l", 0, 0.1891, 0.3466], ["Zn", "4j", 0.5, 0, 0.2356]], "relaxed_in": "r²SCAN", "starting_structure": "a calculated one from the Alexandria database"}, "ground_state": {"method": "r²SCAN", "program": "our DFT code", "energy_above_hull_meV_per_atom": 7, "magnetic_order": "none"}, "notes_on_the_results": {"notes": ["Within 1.5 eV of the Fermi level the density of states, per eV and atom and averaged over about 0.1 eV, is highest (0.82) at the upper end of that range. Within 1.5 eV of the Fermi level it is lowest (0.37) at −1.45 eV.", "The rest of the states lies in shells that aren't named, such as most elements' outer s, or in no orbital, as between the atoms. At the Fermi level it is so large that the named shells are a poor description. Most metals' empty p shells aren't projected on, so their neighbours' counts and shares take in part of that weight."]}, "run_times": {"this_property": ["Our DFT code, r²SCAN single point with density of states (8 atoms, 10×10×10 k-mesh, 18×18×18 k-mesh for the density of states): 48 s on 16 vCPUs (AMD EPYC)."]}}